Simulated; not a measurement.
{"formula": "Li8N2Se", "space_group": "I4_1md", "property": "point defect", "of": {"defect": "Fe on Li's site", "site": ["Li", "4a", 0, 0, 0.4229]}, "method": {"name": "DD-RSH-CAM supercell at one k-point, with the atoms held where r²SCAN left them after a search in PBEsol, and corrected for its size", "program": "VASP 6.6.1, with our DFT code for the band gap and the permittivities, and pydefect 0.10.1 for the correction", "known_error": "Only four levels of V to Ni in semiconductors were checked, which were 0.5 eV from measured ones on average and up to 1.2."}, "notes": ["Only the nearest neighbours are listed, so longer bonds may be left out.", "The remaining notes are on the crystal's structure and ground state.", "The gap in r²SCAN is typically 20 to 30% too narrow, by our tests."], "caution": "Some of these results are doubtful; see the notes after them.", "structure": {"cell": {"a": 7.02, "c": 9.897}, "sites": [["Li", "4a", 0, 0, 0], ["Li", "4a", 0, 0, 0.4229], ["Li", "8b", 0, 0.1533, 0.1935], ["Li", "16c", 0.1881, 0.2353, 0.5584], ["N", "8b", 0, 0.2685, 0.3841], ["Se", "4a", 0, 0, 0.7349]], "relaxed_in": "r²SCAN", "starting_structure": "a calculated one from the Materials Project"}, "values": {"host_band_gap_eV": 3.73, "stable_charges": [2, 1, 0], "transition_levels": [{"charges": "+2/+1", "above_valence_band_eV": 1.49, "below_conduction_band_eV": 2.25}, {"charges": "+1/0", "above_valence_band_eV": 2.68, "below_conduction_band_eV": 1.06}]}, "ground_state": {"method": "r²SCAN", "program": "our DFT code", "energy_above_hull_meV_per_atom": 0, "magnetic_order": "none"}, "notes_on_the_results": {"notes": ["Charges from +3 to −1 were calculated, in a supercell of 88 atoms whose images lie 9.9 Å apart. There, at one mean-value k-point, away from Γ, VASP relaxed 30 defect structures with PBEsol, and then, with r²SCAN, the best at each charge that the defect held. A relaxation stops, often at its first step in the second functional, once it is predicted to gain under 4 meV more in the first or 8 meV in the second, and that gain is counted. One that runs out of steps may have up to 50 meV left. The size correction (after Kumagai and Oba) uses a static permittivity of 18.5 to 18.6 by axis. Of three sites it is on the one that is lowest at a charge of +1, by 0.08 and 1.24 eV in PBEsol. Its other charges were started only there, and on another site its levels may differ. Of the four sites that Li has, only three were calculated.", "VASP then ran DD-RSH-CAM on five of the defect's structures and on the perfect cell, with the atoms held. Those are the states that were stable in r²SCAN or might become so, with any other spin that lay lowest in PBEsol but that neither of the two could hold, and the hybrid hasn't tested any other charge. The valence-band top is the perfect cell's highest level, moved by r²SCAN's step from its k-point to the true top, and the gap of 3.7 eV is DD-RSH-CAM's by our DFT code. DD-RSH-CAM's share of exact exchange falls from 100% at short range to 20% at long range, which is the inverse of the crystal's electronic permittivity, and is half way between at 0.4 Å.", "As the Fermi level rises through the gap, the defect's charge goes from +2 to +1, then 0. (+2/+1) lies 1.49 eV above the valence-band top and 2.25 eV below the conduction-band bottom. (+1/0) lies 2.68 eV above the valence-band top and 1.06 eV below the conduction-band bottom. No negative state was found to be stable in the gap.", "Counting from the valence-band top, the study from r²SCAN's energies, in HSE06's gap of 3.0 eV, has (+3/+2) at 0.41 eV; (+2/+1) at 0.84 eV; (+1/0) at 1.62 eV. That puts (+3/+2) 2.59 eV, (+2/+1) 2.16 eV and (+1/0) 1.38 eV below HSE06's conduction-band bottom.", "At a charge of +1, with four unpaired electrons and 94% of the atoms' spin on one Fe, it has 2 N at 1.88 Å, where Li had 2 N at 1.92 Å, and lies 0.4 Å off the site. At a charge of 0, with three unpaired electrons and 95% of the atoms' spin on one Fe, it has 2 N at 1.87 Å, where Li had 2 N at 1.92 Å. At a charge of +2, with five unpaired electrons and 87% of the atoms' spin on one Fe, it has 4 N at 1.95 to 2.16 Å and 2 Li at 2.19 Å, where Li had 2 N at 1.92 Å, and lies 1.2 Å off the site.", "At a charge of +3 and +2 at least one starting structure didn't settle, or rearranged the whole cell, and is left out. Where Fe has a partly filled d or f shell, its levels are less sure, since its structures and spins come from semilocal functionals, and a hybrid too can misplace such a shell."]}, "run_times": {"this_property": ["Our DFT code, r²SCAN DFPT permittivity and Born charges with their ground state (22 atoms, 75 k-points, further k-points of its own for the field's response): 12 s on 16 vCPUs (AMD EPYC).", "Our DFT code, RPA@r²SCAN dielectric matrix at one q-point with its ground state (22 atoms, 4 k-points, 1,017 empty bands, 150 eV screening cutoff): 38 s on 16 vCPUs (Intel Xeon).", "Our DFT code, DD-RSH-CAM single point (22 atoms, 75 k-points): 3.5 min on 16 vCPUs (Intel Xeon).", "Our DFT code, DD-RSH-CAM's screened stand-in single point with band energies (22 atoms, 75 k-points, bands at 4 k-points): 2.9 min on 16 vCPUs (Intel Xeon).", "Our DFT code, r²SCAN single point (22 atoms, 75 k-points): 10 s on 4 vCPUs (Intel Xeon).", "Our DFT code, HSE06 single point with band energies (22 atoms, 75 k-points, bands at 4 k-points): 1.8 min on 16 vCPUs (Intel Xeon).", "Our DFT code, r²SCAN single point with band energies (22 atoms, 75 k-points, bands at 4 k-points): 12 s on 4 vCPUs (Intel Xeon).", "Our DFT code, r²SCAN DFPT Γ-point phonons, permittivity and Born charges with their ground state (22 atoms, 75 k-points, further k-points of its own for the field's response): 41 s on 16 vCPUs (AMD EPYC).", "pydefect, finite-size charge corrections, 33 runs: 2 to 4 s each on 4 vCPUs, summing to 92 s.", "Its runs, timed or not, include those on the perfect crystal, and the semilocal search for the defect's structures."]}}